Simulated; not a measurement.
{"series": "Loss of hfac from MCl2(hfac) as a radical, in the gas", "what_changes": "the central atom, M", "about": "These values are gathered from the members' own records, and the series may have further members that aren't given here. A pair of members is compared in the methods that have both. The methods disagree on it if two put it in opposite orders, each by more than any stated margin, and it's otherwise too close to tell if one is within that margin. Signs are counted likewise. A percentage is null where the mean size is within the margin. Agreement between methods doesn't show that they're right.", "quantities": [{"quantity": "the reaction's enthalpy at 298 K, in kJ/mol", "methods_and_checks": ["Single points, in Gaussian bases, on PBE0-D3(BJ) structures, with shared vibrational and spin–orbit terms. CCSD(T) is in a triple-zeta basis, with MP2's correction to quadruple zeta. A member may never have been made. The check that follows covers only the members that are marked as within it. On 36 measured main-group bond enthalpies (nearly all to H, halogens or alkyls, and none of them to Ga or In), ωB97M-V is off by a mean of 10 kJ/mol (3.1%), and passes the marks that were set beforehand."], "members": [{"member": "BCl2(hfac)", "ωB97M-V": 541.4, "PBE0-D3(BJ)": 526.3, "r²SCAN-D4": 513.0, "ωB97M(2)": 540.9, "CCSD(T)": 530.5}, {"member": "AlCl2(hfac)", "ωB97M-V": 577.7, "PBE0-D3(BJ)": 558.2, "r²SCAN-D4": 562.2, "ωB97M(2)": 573.4, "CCSD(T)": 574.2}, {"member": "GaCl2(hfac)", "ωB97M-V": 423.3, "PBE0-D3(BJ)": 416.8, "r²SCAN-D4": 418.9, "ωB97M(2)": 436.2, "CCSD(T)": 436.6}, {"member": "InCl2(hfac)", "ωB97M-V": 367.3, "PBE0-D3(BJ)": 354.2, "r²SCAN-D4": 356.5, "ωB97M(2)": 375.0, "CCSD(T)": 368.1}], "agreement": {"margin": 4.0, "all methods": {"on_each_member's_sign": {"agree": 4, "disagree": 0}, "on_each_pair's_order": {"agree": 6, "disagree": 0}}, "PBE0-D3(BJ) against ωB97M-V": {"on_each_member's_sign": {"agree": 4, "disagree": 0}, "on_each_pair's_order": {"agree": 6, "disagree": 0}, "mean_difference": -13.6, "mean_absolute_difference_as_percent_of_the_mean_size": 2.8, "mean_absolute_difference_in_changes_between_members_as_percent_of_their_mean_size": 5.5}, "r²SCAN-D4 against ωB97M-V": {"on_each_member's_sign": {"agree": 4, "disagree": 0}, "on_each_pair's_order": {"agree": 6, "disagree": 0}, "mean_difference": -14.8, "mean_absolute_difference_as_percent_of_the_mean_size": 3.1, "mean_absolute_difference_in_changes_between_members_as_percent_of_their_mean_size": 10.2}, "ωB97M(2) against ωB97M-V": {"on_each_member's_sign": {"agree": 4, "disagree": 0}, "on_each_pair's_order": {"agree": 6, "disagree": 0}, "mean_difference": 3.95, "mean_absolute_difference_as_percent_of_the_mean_size": 1.3, "mean_absolute_difference_in_changes_between_members_as_percent_of_their_mean_size": 8.0}, "CCSD(T) against ωB97M-V": {"on_each_member's_sign": {"agree": 4, "disagree": 0}, "on_each_pair's_order": {"agree": 6, "disagree": 0}, "mean_difference": -0.075, "mean_absolute_difference_as_percent_of_the_mean_size": 1.5, "mean_absolute_difference_in_changes_between_members_as_percent_of_their_mean_size": 10.3}}}]}